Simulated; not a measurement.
{"formula": "Na2CrH2F8", "space_group": "C2/m", "property": "electric field gradients and quadrupole couplings", "method": {"name": "r²SCAN+U (U = 1 eV on Cr)", "program": "dft", "known_error": "In our tests on 74 crystals, none a known magnet or with a U, 83 quadrupole couplings lay typically 10% from the measured ones, but small ones can be far off, and in four salts with nearly degenerate d orbitals Fe's Mössbauer splittings were mostly 1.6 to 3 times too large."}, "notes": ["The gradients are for atoms at rest. Vzz is the tensor's principal value of largest size. A coupling is the size of eQVzz/h, for the isotope's tabulated quadrupole moment Q (Stone, IAEA, INDC(NDS)-0833, 2021). A site's number counts its element's sites in the structure's order.", "The gradients are those of the magnetic state, whose order, uneven filling of the orbitals or slight distortion can give a site a gradient or an asymmetry that the structure's symmetry forbids. Where it makes a site's atoms differ, the largest is given. An NQR line leaves out the hyperfine field of that order, which would split it.", "Our tests had no ²H.", "The remaining notes are on the crystal's structure and ground state.", "In our tests on five chlorides and bromides, the gap in r²SCAN with a U was up to 1.5 eV too narrow. We have tested no fluoride, whose gap may be several eV too narrow.", "r²SCAN+U can choose the wrong magnetic order, or give one to a crystal that really has none."], "caution": "The crystal's structure or ground state is in some doubt; see the notes after the results.", "structure": {"cell": {"a": 7.347, "b": 7.891, "c": 5.361, "beta": 115.1}, "sites": [["Na", "4g", 0, 0.2622, 0], ["Cr", "2c", 0, 0, 0.5], ["H", "4i", 0.3446, 0, 0.2768], ["F", "4i", 0.142, 0, 0.2784], ["F", "4i", 0.4577, 0, 0.2298], ["F", "8j", 0.1606, 0.1618, 0.7236]], "relaxed_in": "r²SCAN+U (U = 1 eV on Cr)", "starting_structure": "a calculated one from the Materials Project"}, "values": {"sites": {"Na": {"Vzz_1e21_V_per_m2": 0.39, "asymmetry": 0.04, "Vzz_axis": "at 75° to its shortest bond (to F)", "isotope": "23Na", "quadrupole_coupling_size_MHz": 0.971, "highest_NQR_line_MHz": 0.486}, "Cr": {"Vzz_1e21_V_per_m2": -8.65, "asymmetry": 0.03, "isotope": "53Cr", "quadrupole_coupling_size_MHz": 31.4, "highest_NQR_line_MHz": 15.7}, "H": {"Vzz_1e21_V_per_m2": 3.02, "asymmetry": 0.01, "isotope": "2H", "quadrupole_coupling_size_MHz": 0.209, "highest_NQR_line_MHz": 0.157}, "F1": {"Vzz_1e21_V_per_m2": 11.5, "asymmetry": 0.02}, "F2": {"Vzz_1e21_V_per_m2": 20.1, "asymmetry": 0.08}, "F3": {"Vzz_1e21_V_per_m2": 9.44, "asymmetry": 0.45}}}, "ground_state": {"method": "r²SCAN+U", "program": "dft", "energy_above_hull_meV_per_atom": 0, "magnetic_order": "ferromagnetic", "kind_of_order_is_decided_in_this_method": false}, "notes_on_the_results": {"notes": ["The remaining notes are on the crystal's structure and ground state.", "The magnetic order is undecided, since the lowest states are too close to rank with confidence.", "The gap depends on the order: in r²SCAN+U and on the same k-points, another state, with opposed spins and no net moment, has a gap that is 0.07 eV wider.", "The electrons with a U may settle in several states, and this is the lowest that a search found in this cell."]}, "run_times": {"this_property": ["r²SCAN+U single point with electric field gradients (13 atoms, 288 k-points, spin-polarised): 16 s on 16 vCPUs (AMD EPYC)."]}}